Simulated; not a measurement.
{"property": "binding of a point defect to a dislocation", "host": "SiC", "host_structure": "zinc-blende", "dislocation": "Lomer edge dislocation", "burgers_vector": "1/2⟨110⟩, 3.08 Å long", "line": "⟨110⟩", "glide_plane": "{001}", "core": "Si core", "form": "5/7 ring (rings as seen along the line)", "defect": "interstitial F", "series": ["Interstitials at the Lomer edge dislocation (Si core) in 3C-SiC, by defect", "Interstitial F at the dislocations of 3C-SiC, by dislocation"], "definition": "The defect's energy in the perfect crystal less that at its best place found at the core, each over the same cell without it, so that a positive value means attraction. The defect is defined by the atoms added and removed, and may take any shape. The main value has the Fermi level at the middle of each method's own gap, and on each side the charge that HSE06 makes stable there, among those found. The cores' own bands keep their filling.", "cell": "A periodic cell of 560 atoms, 12.3 Å long along the line, has two straight dislocations of opposite sign. Each lies 15 Å from the nearest other, and the cell was strained to cancel its mean stress, except along the line. The two cores are chemically unlike. One dislocation takes the defect.", "method": "Plane-wave PAW DFT in our DFT code, at 0 K, with no vibrations or spin–orbit coupling. Every run has a cutoff of 330 eV (the middle of its fade, and below the program's default for many elements) and Gaussian smearing of 0.01 eV. r²SCAN relaxed the structures, at its own lattice. The values in HSE06 and a dielectric-dependent r²SCAN hybrid (15.3% exact exchange, which is 1/ε∞ in r²SCAN) are single points on those. Each supercell's energy follows our DFT code's search for lower electronic states, magnetic ones included. The reference is a perfect supercell of 576 atoms with the same length along the line. Forces are under 0.02 eV/Å, at the k-point (¼, ¼, ¼). Charged cells have Kumagai and Oba's correction, with r²SCAN's static permittivity (a mean of 9.8), and the two cells are aligned by the potential at the atoms farthest from the cores. A charge counts only where our own test finds its carriers bound to the defect, and not spread through the cell or along a core. A carrier that only a hybrid's own relaxation would trap is missed.", "search": "At the core the learned potential PET-MAD made 88 relaxations, from unlike hollows and other places and from random leaps. At each charge of the main search another learned potential relaxed 68 starts. DFT relaxed 14 structures: the lowest of those, and at other charges its own lowest and some with a bond opened. The perfect crystal was searched likewise, with 10 in DFT.", "known_errors": "This kind of calculation missed its small check against measurements. In Si, r²SCAN binds neutral O 44% and neutral B 90% more strongly than measured, and neutral Au 53% more weakly, though measurements average over sites. A weaker check of sites, mostly against images of nitride alloys, passed with 9 of 10: in eight cases in GaN, AlN and diamond (four from one experiment) r²SCAN puts the solute on the observed side of the core, as its size alone would, and in GaN it picks the dislocation that gathers more Al, but not the one that gathers more Mg. Binding energies in other hosts, and the charge levels, are unchecked. In 15 repeats, a cell with 1.8 times the atoms changed r²SCAN's binding by 0.025 eV (3%) on average, and by up to 0.08 eV (20%) for a charged dopant in GaAs. In 5, a longer line changed it by 0.016 eV (1%) on average. In 29 random cases, two searches from different seeds, one twice as wide and neither with exchanges of atoms, gave main values within 0.05 eV in 25. For a vacancy and an interstitial in SiC they differed by 0.6 and 0.7 eV (19 and 66%). In 6 cases the energy at some charge differed by over 0.1 eV, so the other charges and the levels are less sure. On 67 bindings in 14 semiconductors, r²SCAN in VASP differed by 0.024 eV (2%) on average, and at most by 0.18 eV (43%), for Cu in InP. That leaves out five in which VASP ended in another spin state, and those in which it gave no value. In 58 tests of r²SCAN, PBEsol and RPBE on small cells, these settings gave forces within 0.5% of those at 600 eV with the default cores.", "doubts": ["Some of these results are doubtful; see the notes after them."], "charge": {"at_the_core": 1, "in_the_perfect_crystal": 1}, "binding_energy_eV": {"r²SCAN": 4.95, "HSE06": 4.83, "dielectric-dependent r²SCAN hybrid": 5.01}, "agreement": "All find attraction. They span 0.18 eV, or 4% of their mean size.", "by_charge": {"+3": {"r²SCAN at the core": "leaves holes in a band", "r²SCAN in the perfect crystal": "not calculated"}, "+1": {"r²SCAN at the core": "2 Si at 1.71 Å, 0.0 μB", "r²SCAN in the perfect crystal": "1 C + 1 Si at 1.52–1.63 Å, 0.0 μB", "binding_eV": {"r²SCAN": 4.95, "HSE06": 4.83}}, "0": {"r²SCAN at the core": "1 Si at 1.61 Å, 1.0 μB", "r²SCAN in the perfect crystal": "2 Si at 1.64–1.91 Å, 1.0 μB, and metastable, as freeing carriers to a band gains 0.13 eV"}, "−1": {"r²SCAN at the core": "6 Si + 1 C at 2.03–2.43 Å, 0.0 μB, and metastable, as freeing carriers to a band gains 0.27 eV", "r²SCAN in the perfect crystal": "4 Si + 6 C at 1.89–2.28 Å, 0.0 μB"}, "−3": {"r²SCAN at the core": "leaves electrons in a band", "r²SCAN in the perfect crystal": "not calculated"}}, "charge_levels": {"about": "Transitions between the charges that count, in eV above the perfect crystal's valence edge, so with no shallow, hydrogen-like ones. HSE06 has only the charges that r²SCAN makes stable in or near its gap, at the core or in the crystal. The core's are given only within the window in which the clean core stays neutral, as judged by the clean array's bands and by opening a bond to trap two carriers.", "r²SCAN": {"crystal's_gap": 1.72, "in_the_perfect_crystal": {"+1/−1": 0.71}, "window": [0.34, 1.66], "at_the_core": {"+1/0": 1.4}, "binding_eV_with_the_Fermi_level_at_the_window's_ends": [4.95, 3.32]}, "HSE06": {"crystal's_gap": 2.23, "in_the_perfect_crystal": {"+1/−1": 1.15}, "window": [0.34, 2.18], "at_the_core": {"+1/0": 1.84}, "binding_eV_with_the_Fermi_level_at_the_window's_ends": [4.83, 3.12]}}, "by_place": {"about": "r²SCAN's binding at each unlike place that it relaxed, with the charge −1 there and in the perfect crystal. It leaves out 2 where the defect didn't hold that charge or the other dislocation changed, which may be lower. ", "columns": ["x from the core's middle (Å)", "y", "the clean site's volume (% over the crystal's)", "nearest atoms", "binding (eV)"], "rows": [[0.2, -0.9, 16.9, "6 Si + 1 C at 2.03–2.43 Å", 2.99], [0.0, -0.9, 17.0, "6 Si + 3 C at 2.20–2.71 Å", 2.99], [0.7, -0.4, 13.8, "1 Si at 1.64 Å", 2.7]]}, "structures_in_r²SCAN": {"about": "Of the main states. Atoms are given in Å from the guest, with z along the line, and at the core y normal to {001}. The crystal's nearest neighbours are 1.89 Å apart. An interstitial's clean site is the six nearest atoms of the clean cell. A Löwdin charge depends on its basis, and suits only a comparison of the two places.", "clean_core": {"period_ang": 3.08, "in_6.16_ang_of_line": {"rings_of_3_4_5_or_7_atoms": {"5": 4, "7": 4}, "atoms_without_their_four_usual_neighbours": {"Si bonded to 3 C and 1 Si": 4}}, "shortest_and_longest_bonds_ang": {"Si–C": [1.8, 2.18], "Si–Si": [2.3, 2.3]}, "least_and_greatest_bond_angle_deg": [97, 129]}, "at_the_core": {"ang_from_the_core's_middle": 1.4, "side": "the extra half-plane's (compressed)", "clean_site's_Voronoi_volume_percent_over_the_crystal's": 3.2, "electron's_potential_energy_at_the_clean_site_over_the_far_atoms'_eV": 0.27, "nearest_atoms": "2 Si at 1.71 Å", "host_atoms_that_moved_over_0.3_bonds": 0, "Lowdin_charge_e": -0.38, "moment_added_to_the_cell_muB": 0.0, "charge_correction_eV": 0.1, "atoms": ["F 0.00 0.00 0.00", "Si 1.47 -0.87 0.00", "Si -1.47 -0.87 0.00", "C -2.44 0.60 0.00", "C 2.44 0.60 0.00", "C 1.42 -1.81 -1.53", "C 1.42 -1.81 1.53", "C -1.42 -1.81 -1.53", "C -1.42 -1.81 1.53", "Si 2.01 1.66 -1.55", "Si -2.01 1.66 -1.55", "Si -2.01 1.66 1.55", "Si 2.01 1.66 1.55", "C 0.00 2.63 1.53", "C 0.00 2.63 -1.53", "Si 0.00 -2.94 -1.52", "Si 0.00 -2.94 1.52"]}, "in_the_perfect_crystal": {"nearest_atoms": "1 C + 1 Si at 1.52–1.63 Å", "host_atoms_that_moved_over_0.3_bonds": 2, "Lowdin_charge_e": -0.26, "moment_added_to_the_cell_muB": 0.0, "charge_correction_eV": 0.1, "atoms": ["F 0.00 0.00 0.00", "C -0.20 1.46 -0.36", "Si -0.19 -1.59 -0.34", "C 0.72 -1.82 1.25", "Si -1.14 1.69 1.27", "Si 1.67 1.69 -0.36", "C -2.00 -1.74 -0.35", "C 0.70 -1.73 -1.92", "Si -1.13 1.61 -1.97", "C -0.20 0.88 2.70", "C 2.44 0.88 1.17", "Si -0.20 -1.04 2.72", "Si 2.46 -1.04 1.19", "C -2.84 0.89 1.18", "C 2.45 0.89 -1.88", "Si -2.85 -1.02 1.20", "Si 2.47 -1.02 -1.87"]}}, "notes_on_the_results": {"doubts": ["So whatever happens over about 5 Å from a core may owe more to the cell than to a lone dislocation."]}, "run_times": ["r²SCAN relaxation of the host alone in the dipole's cell, with a search for lower electronic states, in our DFT code (560 atoms): 261 s on 16 vCPUs (AMD EPYC).", "a search of a defect's sites and shapes, with the learned potential PET-MAD, 2 runs (560 to 576 atoms): 629 to 728 s each on 16 vCPUs (AMD EPYC).", "r²SCAN relaxation of the defect in the dipole's cell, with a search for lower electronic states, in our DFT code, 14 runs (561 atoms): 18 to 41 s each on one H100.", "relaxations with a learned potential, and not DFT, 10 runs (561 to 577 atoms): 10 to 22 s each on one shared H100.", "r²SCAN relaxation of the host after the guest has left, in the dipole's cell, with a search for lower electronic states, in our DFT code (560 atoms): 19 s on one H100.", "HSE06 single point of the defect in the dipole's cell, with a search for lower electronic states, in our DFT code, 3 runs (561 atoms): 29 to 35 s each on one H100.", "HSE06 single point of the host alone in the dipole's cell, with a search for lower electronic states, in our DFT code (560 atoms): 32 s on one H100.", "r²SCAN relaxation of carriers that the clean core traps, in the dipole's cell, with a search for lower electronic states, in our DFT code, 2 runs (560 atoms): 277 to 365 s each on 16 vCPUs (AMD EPYC).", "dielectric-dependent r²SCAN hybrid single point of the defect in the dipole's cell, with a search for lower electronic states, in our DFT code (561 atoms): 49 s on one H100.", "dielectric-dependent r²SCAN hybrid single point of the host alone in the dipole's cell, with a search for lower electronic states, in our DFT code (560 atoms): 39 s on one H200.", "r²SCAN relaxation of the host alone in the perfect supercell, with a search for lower electronic states, in our DFT code (576 atoms): 245 s on 16 vCPUs (AMD EPYC).", "r²SCAN relaxation of the defect in the perfect supercell, with a search for lower electronic states, in our DFT code, 10 runs (577 atoms): 18 to 37 s each on one H100.", "HSE06 single point of the defect in the perfect supercell, with a search for lower electronic states, in our DFT code, 2 runs (577 atoms): 29 to 31 s each on one H100.", "HSE06 single point of the host alone in the perfect supercell, with a search for lower electronic states, in our DFT code (576 atoms): 29 s on one H200.", "dielectric-dependent r²SCAN hybrid single point of the defect in the perfect supercell, with a search for lower electronic states, in our DFT code (577 atoms): 40 s on one H100.", "dielectric-dependent r²SCAN hybrid single point of the host alone in the perfect supercell, with a search for lower electronic states, in our DFT code (576 atoms): 36 s on one H200."]}